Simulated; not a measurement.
{"formula": "Ti2C", "space_group": "Fd-3m", "property": "dilute substitutional solute", "of": {"solute": "Cu"}, "method": {"name": "r²SCAN supercell, relaxed in a fixed cell and corrected for its strain", "program": "dft", "known_error": "In pure non-magnetic metals, plain r²SCAN missed 22 measured heats of solution by 0.13 eV on average and up to 0.5, 32 changes of volume by 0.6 Å³ and up to 3.8, with transition metals' the worst, and 18 bindings with a vacancy by 0.07 eV and up to 0.2, and all three heats at saturation were 0.3 to 0.7 eV too high; no compound was checked."}, "notes": ["One atom of Cu took the place of one of Ti or C in a supercell of 72 atoms that repeats every 10.6 Å, and the atoms were relaxed in the fixed cell. Each of two unlike sites was calculated."], "caution": "Some of these results are doubtful; see the notes after them.", "values": {"replaces": "Ti", "heat_of_solution_from_its_element_eV": 2.88, "chemical_potential_of_the_replaced_atom_for_that_heat_from_its_element_eV": 0.0, "heat_of_solution_at_saturation_eV": 3.23, "change_of_volume_Å3_per_solute_atom": -3.5, "strongest_binding_with_a_neighbouring_vacancy_that_is_not_rare_at_that_chemical_potential_eV": 1.25, "that_vacancy_is_of": "C"}, "structure": {"origin_choice": 2, "cell": {"a": 8.621}, "sites": [["Ti", "32e", 0.2437, 0.2437, 0.2437], ["C", "16c", 0, 0, 0]], "relaxed_in": "r²SCAN", "starting_structure": "a calculated one from the Materials Project"}, "ground_state": {"method": "r²SCAN", "program": "dft", "energy_above_hull_meV_per_atom": 5, "magnetic_order": "none"}, "notes_on_the_results": {"notes": ["Its heat of solution on Ti is 2.88 eV, counted from fcc Cu (space group Fm-3m). That is for the growth of the host that favours the solute most, with a chemical potential, counted from the element at 0 K, of 0.00 eV for Ti, in equilibrium with elemental Ti. The heat would be 3.11 eV on C, in the growth that favours each. At saturation the heat on Ti is 3.23 eV, with chemical potentials, counted from the elements at 0 K, of −0.35 eV for Cu and 0.00 eV for Ti, in equilibrium with elemental Ti and solid Ti₂Cu from the Materials Project. The higher the heat at saturation, the less dissolves.", "With the Cu on Ti, relaxing moves the nearest atoms: 3 C by 0.04 Å outwards. The Cu stays on the site, and as nearest neighbours has 3 C at 2.14 Å. By the cell's stress and the host's bulk modulus, each atom of Cu would shrink the crystal by 3.5 Å³, or 26% of a mean atom's volume. The Cu has next to no moment.", "On C the Cu would change the volume by +7.8 Å³, and has 6 Ti at 2.36 Å.", "Its binding energy with a vacancy of C at 2.10 Å is 1.25 eV, so they attract. There the Cu, which is on Ti, moves 0.10 Å away from the empty site. With other neighbours it is 0.50 eV for Ti at 2.89 Å, 0.30 eV for Ti at 3.05 Å and 0.24 eV for Ti at 3.20 Å. Each is counted from the solute and the vacancy in cells of their own, with every cell corrected for its strain. A lone vacancy takes 1.00 eV on C and 5.01 eV on Ti, in the growth for which the heat of solution is given. A kind that takes over 0.3 eV more than the cheapest is rare, and its binding doesn't count.", "A vacancy of C at 2.10 Å gains 1.25 eV beside the Cu, and alone takes only 1.00 eV in the growth for which the heat of solution is given. So by these energies the Cu would make its own vacancy, and dissolve more cheaply than the heat of solution says, which is for the lone atom.", "No site between the atoms was calculated. Each cell was relaxed again after the Cu, or a lone vacancy's neighbour, had been pushed 0.3 Å off its place, so that no symmetry could hold it. That gained no more than 0.02 eV. A lower form may still have been missed. Zero-point motion and the entropy of vibrations are left out."]}, "run_times": {"this_property": ["Choice of a supercell: 3 s on 16 vCPUs (AMD EPYC).", "r²SCAN single point, 3 runs (12 atoms, 1,080 k-points): 50 to 64 s each on 4 vCPUs (AMD EPYC), summing to 2.7 min.", "r²SCAN single point, 20 runs: from 1.7 min (72 atoms, 3×3×3 k-mesh, spin-polarised) to 19 min (71 atoms, 180 k-points, spin-polarised) on 16 vCPUs (AMD EPYC), summing to 93 min.", "r²SCAN relaxation in a fixed cell, 25 runs (3×3×3 k-mesh): from 44 s (72 atoms, 4 steps) to 5.6 min (71 atoms, spin-polarised, 4 steps) on 16 vCPUs (AMD EPYC), summing to 48 min.", "Together these used 38 vCPU-hours.", "Its runs, timed or not, include those on the perfect crystal, but not any shared ones behind its elements' energies and its competing phases."]}}